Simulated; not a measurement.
{"formula": "Zr2RuPtBi2", "space_group": "I-42d", "property": "large polarons", "method": {"name": "r²SCAN, by Fröhlich's model and Feynman's solution of it, from the band masses, the Born charges and the vibrations at Γ", "program": "dft", "known_error": "In our tests on six simple semiconductors and halides, the electrons' coupling lay within 20% of the value that follows from measurements in five (listed by Devreese, arXiv:cond-mat/0004497) and was half of it in CuCl (whose measured phonon we took from memory), and holes, edges of d or f bands and compounds of Pb, Bi or Po weren't tested."}, "notes": ["Spin–orbit coupling is left out. Where an edge is made of the levels of Pt or Bi, other than s levels, it can change that carrier's mass severalfold, and the other values change with the mass.", "Masses are in electron masses, at the polar phonons' energy from each band edge, and α is the Fröhlich coupling. The model leaves out short-range forces, which can trap a carrier whatever its α.", "Here k is in the reciprocal vectors of the cell that is given."], "caution": "Some of these results are doubtful; see the notes after them.", "structure": {"cell": {"a": 6.461, "c": 12.878}, "sites": [["Zr", "8d", 0.2462, 0.25, 0.125], ["Ru", "4a", 0, 0, 0], ["Pt", "4b", 0, 0, 0.5], ["Bi", "8d", 0.7591, 0.25, 0.125]], "relaxed_in": "r²SCAN", "starting_structure": "a calculated one from the Open Quantum Materials Database"}, "values": {"electron_frohlich_coupling": 0.164, "electron_polaron_binding_meV": 4.3, "electron_polaron_mass_m_e": 0.23, "hole_frohlich_coupling": 0.277, "hole_polaron_binding_meV": 7.3, "hole_polaron_mass_m_e": 0.64, "mean_longitudinal_polar_phonon_meV": 26}, "ground_state": {"method": "r²SCAN", "program": "dft", "energy_above_hull_meV_per_atom": 0, "magnetic_order": "none"}, "notes_on_the_results": {"notes": ["ε∞ is 19.08 and ε₀ is 27.1, and 1/ε∞ − 1/ε₀, as a mean over directions, is 0.0155. The longitudinal polar modes that screen most lie between 21 and 29 meV.", "Electrons, at Γ: the conductivity mass is 0.23, and α uses ⟨√m⟩² = 0.22. Summed over the polar modes, α is 0.16, and with a mean phonon of 26 meV the length √(ħ/2mω) is 26.0 Å. The polaron is bound by 4.3 meV, and its mass is 0.23.", "Holes, at Γ: the conductivity mass is 0.61, and α uses ⟨√m⟩² = 0.61, over 3 bands. Summed over the polar modes, α is 0.28, and with a mean phonon of 26 meV the length √(ħ/2mω) is 15.4 Å. The polaron is bound by 7.3 meV, and its mass is 0.64. By direction and band, the masses run from about 0.12 to 2.2 or more, so one mass stands for them only roughly. Another valley at a point near k = (0.49, 0.49, 0), 0.07 eV further from the gap, is left out.", "Each band within 0.12 eV of an edge is calculated out to 0.4 Å⁻¹ from it, and interpolated smoothly between the calculated directions. The conductivity mass is from the carriers' mean squared speed in those bands, by Boltzmann's weights. Their kT is set to two fifths of the phonons' energy, so that a parabolic band's current would be carried at that energy.", "For the coupling and the range of masses, a band is taken as a parabola in each direction, which understates α and the polaron's mass where it flattens further out. Where it doesn't reach the phonons' energy, the parabola is fitted where it comes nearest to that, and is rough. In the coupling, a split-off band counts by its Boltzmann factor at 300 K, or is left out if it's over 0.04 eV away and flat in some direction. A polaron's mass is the conductivity mass times the factor that Feynman's whole solution gives for the ellipsoid that best fits its band.", "With so narrow a calculated gap, ε∞ and a light band's mass can be far off, and the polarons' values with them.", "The remaining notes are on the crystal's structure and ground state.", "Spin–orbit coupling narrows the gap in r²SCAN little, if at all. In our tests on such compounds of Pb, Bi or Po, that gap was typically 20 to 30% narrower than HSE06's, which may itself be too wide."]}, "run_times": {"this_property": ["r²SCAN DFPT Γ-point phonons, permittivity and Born charges with their ground state (12 atoms, 5×5×5 k-mesh, further k-points of its own for the field's response): 1.9 min on 16 vCPUs (AMD EPYC).", "r²SCAN single point with band energies, 4 runs (12 atoms, 5×5×5 k-mesh): from 15 s (bands at 4 k-points) to 34 s (bands at 49 k-points) on 4 vCPUs (AMD EPYC), summing to 85 s.", "Together these used 36 vCPU-minutes."]}}